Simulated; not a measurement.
{"formula": "Mg3Pd", "space_group": "P6_3cm", "property": "relaxed structure and formation energy", "method": {"name": "r²SCAN", "program": "dft", "known_error": "On alloys and other crystals with few anions or none in our tests, it missed measured formation enthalpies by 0.05 eV per atom and volumes by 1.5% on average. Its competing phases and elements may have used one too. Put on one zero, their energies agreed within 0.13 meV per atom in nine of ten, but about one magnetic run in fifty ended in another state."}, "notes": ["A learned potential took the relaxation's first steps, and DFT finished it. No distortion of lower symmetry was looked for, except any that an order of spins or orbitals brings, so the crystal may be unstable against one.", "The hull is built from a list of measured and predicted phases of these elements, in the same method. Most of those were relaxed by a learned potential and then loosely by DFT, which in a few left the potential's cell as it was.", "In our tests the cohesive energies of 22 transition metals missed by 0.4 eV per atom on average, and a compound carries its elements' errors in proportion.", "The states at the Fermi level are averaged over about 0.1 eV.", "A label such as Mg1 counts that element's sites, in the structure's order."], "values": {"formation_energy_eV_per_atom": -0.416, "energy_above_hull_meV_per_atom": 3, "cohesive_energy_eV_per_atom": 2.72, "band_gap_eV": 0.0, "states_at_fermi_level_per_eV_per_atom": 0.46, "unenhanced_sommerfeld_coefficient_mJ_per_K2_per_mol_of_atoms": 1.08, "density_g_per_cm3": 3.88, "volume_Å3_per_atom": 19.19, "magnetic_order": "none", "dimensions_of_bonding": 3, "is_polar": true, "nearest_neighbours_Å": {"Mg–Pd": 2.68}, "neighbours": {"Mg1": "3 Pd at 2.68 Å and 9 Mg (3 at 3.02, 3 at 3.10 and 3 at 3.12 Å) [distorted icosahedron]", "Mg2": "3 Pd at 2.71 Å and 9 Mg (3 at 3.06, 3 at 3.12 and 3 at 3.42 Å)", "Mg3": "3 Pd (1 at 2.79 and 2 at 2.83 Å) and 8 Mg at 2.98 to 3.10 Å", "Mg4": "4 Pd (1 at 2.76, 1 at 2.78 and 2 at 3.17 Å) and 9 Mg at 2.98 to 3.42 Å", "Pd": "10 Mg (8 at 2.68 to 2.83 and 2 at 3.17 Å)"}, "lowest_mixture_of_other_formulas": [{"formula": "Mg5Pd2", "space_group": "P6_3/mmc", "share_of_atoms": 0.515, "formation_energy_eV_per_atom": -0.468, "structure_is_from": "the Materials Project"}, {"formula": "Mg26Pd7", "space_group": "Fm-3", "share_of_atoms": 0.485, "formation_energy_eV_per_atom": -0.366, "structure_is_by_analogy": true}], "energy_above_that_mixture_meV_per_atom": 3}, "measured": ["Measured at an unlisted temperature: a = 7.987 Å and c = 8.422 Å (Zeitschrift für Kristallographie - New Crystal Structures 220, 289, 2005; COD 8102899). The relaxed volume is 1.0% smaller. In the measured cell, the relaxed fractional coordinates put every atom within 0.05 Å of its measured place.", "Measured: volume 19.39 Å³/atom (293 K, diffraction)."], "structure": {"cell": {"a": 7.957, "c": 8.398}, "sites": [["Mg", "2a", 0, 0, 0], ["Mg", "4b", "1/3", "2/3", 0.1222], ["Mg", "6c", 0.2795, 0, 0.243], ["Mg", "6c", 0.3771, 0, 0.9003], ["Pd", "6c", 0.3279, 0, 0.5721]], "relaxed_in": "r²SCAN", "before_relaxation": {"source": "a measured one from the Crystallography Open Database", "space_group": "P6_3cm", "cell": {"a": 7.987, "c": 8.422}, "sites": [["Mg", "2a", 0, 0, 0], ["Mg", "4b", "1/3", "2/3", 0.1126], ["Mg", "6c", 0.282, 0, 0.2393], ["Mg", "6c", 0.3765, 0, 0.8954], ["Pd", "6c", 0.3284, 0, 0.5676]]}}, "notes_on_the_results": {"notes": ["The formation energy is relative to hcp Mg and fcc Pd (ferromagnetic in r²SCAN, unlike the real metal; the moments lower it by about 10 meV per atom).", "Another structure of this formula, one built by analogy with a form of Ca₃Pd, in space group Pnma, lies 14 meV per atom above the crystal.", "The relaxed crystal is itself among the listed phases, one from the Materials Project, and the Materials Project or the COD lists a sample in its space group.", "No moments survive from a start with parallel spins."]}, "run_times": {"relaxation_and_ground_state": ["r²SCAN single point, 2 runs (24 atoms): 30 s (5×5×5 k-mesh, light settings) and 45 s (3×3×3 k-mesh, spin-polarised) on 4 vCPUs (AMD EPYC).", "r²SCAN single point, 2 runs (24 atoms): 17 s (5×5×5 k-mesh, spin-polarised, light settings) and 22 s (294 k-points) on 16 vCPUs (AMD EPYC).", "r²SCAN relaxation, 2 runs (24 atoms, 4 steps): 20 s (5×5×5 k-mesh) and 37 s (294 k-points) on 16 vCPUs (AMD EPYC).", "r²SCAN single point with band energies (24 atoms, 5×5×5 k-mesh, bands at 72 k-points): 36 s on 16 vCPUs (AMD EPYC).", "Together these used 40 vCPU-minutes."]}}